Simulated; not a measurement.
{"formula": "SrCa5Mg6", "space_group": "Cmmm", "property": "plasma frequency and Fermi velocity", "method": {"name": "r²SCAN", "program": "The DFT code and BoltzTraP2 26.3.1", "known_error": "In our tests on 28 metals, its plasma frequencies missed the measured ones by 13% in the median and were mostly too high, most of all in the magnets Fe and FeSn, at 1.7 and 2.6 times the measured."}, "notes": ["The sums over the Fermi surface are at 300 K, without spin–orbit coupling. The plasma frequency is Drude's, unscreened. All electrons are taken to have one mean free path λ, which isn't calculated. Correlations that make electrons heavier are left out."], "caution": "Some of these results are doubtful; see the notes after them.", "structure": {"cell": {"a": 5.661, "b": 16.987, "c": 8.05}, "sites": [["Sr", "2a", 0, 0, 0], ["Ca", "2d", 0, 0, 0.5], ["Ca", "4i", 0, 0.3328, 0], ["Ca", "4j", 0, 0.3355, 0.5], ["Mg", "4l", 0, 0.5, 0.2579], ["Mg", "8n", 0, 0.1705, 0.2579]], "relaxed_in": "r²SCAN", "starting_structure": "a calculated one from the Alexandria database"}, "values": {"plasma_frequency_eV": 4.91, "rms_fermi_velocity_1e5_m_per_s": 6.14, "resistivity_times_mean_free_path_1e-16_ohm_m2": 13.5, "lowest_plasma_frequency_eV": 4.6, "highest_plasma_frequency_eV": 5.2, "resistivity_times_mean_free_path_along_best_axis_1e-16_ohm_m2": 12.2, "resistivity_times_mean_free_path_along_worst_axis_1e-16_ohm_m2": 14.8}, "ground_state": {"method": "r²SCAN", "program": "dft", "energy_above_hull_meV_per_atom": 31, "magnetic_order": "none"}, "notes_on_the_results": {"notes": ["The plasma frequency is 5.20 eV along c, 4.90 along b and 4.60 along a, with a root mean square of 4.91. On their own k-mesh, these sums have 0.79 states per eV and atom at the Fermi level.", "The resistivity times λ is 12.2 × 10⁻¹⁶ Ω m² along c, 13.7 along b and 14.8 along a, with a harmonic mean of 13.5.", "A check of the slopes at some points suggests that the interpolation makes the plasma frequency about 4% too low."]}, "run_times": {"this_property": ["r²SCAN single point with band energies, 19 runs (12 atoms, 144 k-points): from 11 s (bands at 45 k-points) to 75 s (bands at 2,120 k-points) on 16 vCPUs (AMD EPYC), summing to 13 min.", "BoltzTraP2, band interpolation and Boltzmann transport, 5 runs (12 atoms, 10 bands): from 5 s (45 irreducible k-points) to 17 s (1,672 irreducible k-points) on 4 vCPUs (AMD EPYC), summing to 42 s.", "BoltzTraP2, band interpolation and Boltzmann transport, 2 runs (12 atoms, 10 bands): 64 s (4,450 irreducible k-points) and 11 min (12,722 irreducible k-points) on 32 vCPUs.", "Together these used 10 vCPU-hours."]}}